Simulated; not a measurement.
{"formula": "Ti7SiN8", "space_group": "Fm-3m", "property": "Raman spectrum", "method": {"name": "harmonic modes at Γ, from force constants by perturbation theory in r²SCAN", "program": "The DFT code, with our own scripts for the modes and their symmetries", "known_error": "In our tests on 8 metals, half of 23 measured Raman lines were met within 2.1%, but three were 13 to 15% off."}, "notes": ["Only a few kinds of bond are examined in naming a mode's motion, so it may also stretch others.", "The lines' areas aren't calculated.", "The k-points can move a metal's low modes far: in our tests a denser mesh raised one by half in one metal, and made a large imaginary one real in another."], "caution": "Some of these results are doubtful; see the notes after them.", "values": {"lines_allowed_by_symmetry": 4, "strongest_line_cm-1": null, "strongest_line_percent_of_area": null, "strongest_line_efficiency_1e-9_per_cm_per_sr": null, "total_efficiency_1e-9_per_cm_per_sr": null, "lines": [{"frequency_cm-1": 397, "symmetry": "Eg", "kinetic_energy_and_motion": "N 100%; stretches Si–N"}, {"frequency_cm-1": 570, "symmetry": "T2g", "kinetic_energy_and_motion": "N 100%"}, {"frequency_cm-1": 616, "symmetry": "A1g", "kinetic_energy_and_motion": "N 100%; stretches Si–N"}, {"frequency_cm-1": 656, "symmetry": "T2g", "kinetic_energy_and_motion": "N 100%"}], "optical_modes_by_where_symmetry_allows_them": {"Raman": "A1g + Eg + 2T2g", "infrared": "7T1u", "neither Raman nor infrared": "A2u + Eu + T1g + 3T2u"}}, "structure": {"cell": {"a": 8.403}, "sites": [["Ti", "4a", 0, 0, 0], ["Ti", "24d", 0, 0.25, 0.25], ["Si", "4b", 0.5, 0.5, 0.5], ["N", "8c", 0.25, 0.25, 0.25], ["N", "24e", 0.2688, 0, 0]], "relaxed_in": "r²SCAN", "starting_structure": "an ordered model of a disordered alloy, made by putting other elements into a structure from the Materials Project or the Crystallography Open Database and relaxing it with the learned potential PET-OMat"}, "ground_state": {"method": "r²SCAN", "program": "dft", "energy_above_hull_meV_per_atom": 175, "magnetic_order": "none"}, "notes_on_the_results": {"notes": ["In r²SCAN the crystal has no gap, so any laser would be in resonance.", "A separate calculation of its harmonic spectrum, by frozen waves, found no imaginary mode at its own wavevectors."]}, "run_times": {"this_property": ["r²SCAN DFPT Γ-point phonons with their ground state (16 atoms, 9×9×9 k-mesh): 20 min on 16 vCPUs (AMD EPYC)."]}}